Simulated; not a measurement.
{"formula": "ScAgGe", "space_group": "P-62m", "property": "Seebeck coefficient against doping and temperature", "of": {"carriers": "electrons"}, "method": {"name": "Boltzmann equation at a constant relaxation time, on HSE06's bands with spin–orbit coupling, as our own script fitted them to its levels and r²SCAN's", "program": "The DFT code and BoltzTraP2 26.3.1", "known_error": "In our tests on five undoped semimetals at 300 K, it had the wrong sign in two, and missed the measured coefficients by 8 to 79 μV/K, while it gave another, Fe₂VAl, a false gap of about 1 eV. In later tests with the DFT code on ScAs and WSi₂, whose bands overlap by over 1 eV, it had the right signs, and missed their small coefficients by up to 7 μV/K. Our only test on a doped crystal whose bands overlap by over 0.1 eV in r²SCAN was Cu₃SbSe₄, which is really a semiconductor, and there it missed measured coefficients by up to 370 μV/K."}, "notes": ["BoltzTraP2 interpolated the bands from 557 k-points that symmetry leaves distinct, and misses further points near the edges by about 1 meV.", "Each mass is that of one parabolic band with as many electrons and the same conductivity or Seebeck coefficient. Those are of the electrons alone, and count the undoped crystal's own among them.", "The values without an axis are for grains of all orientations side by side.", "While one sign of carrier conducts, the coefficient depends on how the relaxation time changes with energy, and not on its length. The second set of values has scattering in proportion to the density of states, which in doped crystals missed measurements by more, nearly always falling short, and sometimes had the wrong sign. Among undoped semimetals it had the measured sign in CoSi, NbP, NbAs, TaAs and ScAs, but on r²SCAN's bands not in Fe₂VAl.", "Doping only moves the Fermi level in the static crystal's bands, which is crude at 10²¹ per cm³. Phonon drag and polarons are left out, and whether the crystal can be so doped or so heated isn't calculated."], "caution": "Some of these results are doubtful; see the notes after them.", "structure": {"cell": {"a": 6.886, "c": 4.027}, "sites": [["Sc", "3f", 0.4163, 0, 0], ["Ag", "3g", 0.746, 0, 0.5], ["Ge", "1a", 0, 0, 0], ["Ge", "2d", "1/3", "2/3", 0.5]], "relaxed_in": "r²SCAN", "starting_structure": "a calculated one from the Materials Project"}, "values": {"net_doping_per_cm3": [1e+18, 1e+19, 1e+20, 1e+21], "seebeck_coefficient_microvolt_per_K": {"300 K": [-22, -22, -24, -6], "600 K": [-9, -9, -14, -23], "900 K": [7, 6, 0, -29]}, "seebeck_coefficient_with_scattering_by_density_of_states_microvolt_per_K": {"300 K": [-12, -12, -14, 3], "600 K": [20, 19, 13, 0], "900 K": [38, 38, 34, 8]}, "seebeck_coefficient_by_axis_microvolt_per_K": {"a": {"300 K": [-15, -15, -19, -4], "600 K": [11, 10, 2, -31], "900 K": [29, 28, 20, -39]}, "c": {"300 K": [-25, -25, -26, -6], "600 K": [-19, -19, -22, -19], "900 K": [-6, -6, -11, -25]}}, "conductivity_over_relaxation_time_1e18_per_ohm_m_s": {"300 K": [35, 35, 37, 49], "600 K": [39, 39, 39, 49], "900 K": [44, 44, 44, 50]}, "conductivity_over_relaxation_time_by_axis_1e18_per_ohm_m_s": {"a": {"300 K": [17, 17, 17, 22], "600 K": [19, 19, 20, 23], "900 K": [23, 23, 23, 25]}, "c": {"300 K": [71, 72, 76, 100], "600 K": [77, 77, 79, 100], "900 K": [84, 84, 85, 100]}}, "undoped_seebeck_coefficient_microvolt_per_K": {"300 K": -22, "600 K": -9, "900 K": 7}, "undoped_seebeck_coefficient_with_scattering_by_density_of_states_microvolt_per_K": {"300 K": -11, "600 K": 20, "900 K": 38}, "undoped_seebeck_coefficient_by_axis_microvolt_per_K": {"a": {"300 K": -15, "600 K": 11, "900 K": 29}, "c": {"300 K": -25, "600 K": -19, "900 K": -6}}, "undoped_conductivity_over_relaxation_time_1e18_per_ohm_m_s": {"300 K": 35, "600 K": 39, "900 K": 44}, "undoped_conductivity_over_relaxation_time_by_axis_1e18_per_ohm_m_s": {"a": {"300 K": 17, "600 K": 19, "900 K": 23}, "c": {"300 K": 71, "600 K": 77, "900 K": 84}}, "undoped_carriers_of_each_sign_per_cm3": {"300 K": 2.1e+20, "600 K": 2.8e+20, "900 K": 3.8e+20}, "fermi_level_above_the_conduction_band_bottom_eV": {"300 K": [0.06, 0.07, 0.08, 0.21], "600 K": [0.06, 0.06, 0.08, 0.21], "900 K": [0.05, 0.05, 0.07, 0.2]}, "conductivity_mass_in_electron_masses": {"300 K": [0.36, 0.36, 0.38, 0.64], "600 K": [0.46, 0.46, 0.47, 0.69], "900 K": [0.57, 0.57, 0.58, 0.76]}, "seebeck_mass_in_electron_masses": {"300 K": [1.3, 1.3, 1.3, 0.58], "600 K": [1.1, 1.1, 1.1, 0.86], "900 K": [1.1, 1.1, 1.1, 0.96]}, "highest_power_factor_over_relaxation_time_1e10_W_per_m_K2_s": {"300 K": 2.2, "600 K": 2.6, "900 K": 4.4}, "doping_at_that_power_factor_per_cm3": {"300 K": 2e+20, "600 K": 1e+21, "900 K": 1e+21}, "seebeck_coefficient_at_that_power_factor_microvolt_per_K": {"300 K": -24, "600 K": -23, "900 K": -29}, "overlap_of_these_bands_eV": 0.29}, "ground_state": {"method": "r²SCAN", "program": "dft", "energy_above_hull_meV_per_atom": 0, "magnetic_order": "none"}, "notes_on_the_results": {"notes": ["The bands are r²SCAN's, corrected by a fit to HSE06's own levels at 51 k-points. Near the edges the fit misses a point that is left out of it by about 11 meV, on average.", "The bands have an overlap of 0.29 eV, against an overlap of 0.30 eV in r²SCAN with spin–orbit coupling. A narrow gap or an overlap can change much with the method, and these results with it. HSE06 was made self-consistent on a thin k-mesh, which can widen a narrow gap by about 0.05 eV.", "Within 0.3 eV of their bottom, the conduction bands have minima at a point near k = (0.18, 0.18, 0) (one valley, with one spin) and at a point near k = (0.18, 0.18, 0) (6 valleys, with one spin). Here k is in the reciprocal axes of the conventional cell. Valleys with a barrier of under 15 meV between them count as one. Where the coupling parts the spins, a valley that is named for a point may lie beside it.", "If the real crystal has a gap, even HSE06 may leave it too narrow or closed, since the structure was relaxed without one, which can move the bonds that set it.", "The undoped crystal's own electrons and holes change the coefficient by 10 μV/K or more up to 10²¹ per cm³ at 300 K, up to 10²¹ at 600 K and up to 10²¹ at 900 K, and the second set's often at heavier doping and lower temperature too. Those values, of which some even have their sign reversed, hang on the overlap, and on giving electrons and holes the same relaxation time.", "The undoped values hang on the overlap, and the coefficient above all on the assumption that electrons and holes have the same relaxation time. At 600 K the two sets disagree even in its sign, so the bands alone don't settle it.", "The highest power factor is sought among the dopings of 10¹⁷ to 10²¹ per cm³ that give the coefficient the carriers' own sign, and leave the Fermi level within 0.5 eV of the overlap. At 600 and 900 K it is still rising at one of those limits. At 300, 600 and 900 K its coefficient is under 100 μV/K in size, so the carriers' own conduction of heat would leave a poor thermoelectric."]}, "run_times": {"this_property": ["r²SCAN+SOC single point with band energies, 11 runs (9 atoms, 360 k-points): from 19 s (bands at 9 k-points) to 63 s (bands at 74 k-points) on 16 vCPUs (AMD EPYC), summing to 7.2 min.", "Gaussian-process model of a hybrid's correction to the bands, 4 runs: 4 to 8 s each on 4 vCPUs (AMD EPYC), summing to 22 s.", "HSE06+SOC single point with band energies, 4 runs (9 atoms, 36 k-points, light settings): from 5.3 min (bands at 9 k-points) to 8.0 min (bands at 12 k-points) on 16 vCPUs (AMD EPYC), summing to 26 min.", "BoltzTraP2, band interpolation and Boltzmann transport (9 atoms, 20 bands, 557 irreducible k-points): 29 s on 4 vCPUs (AMD EPYC).", "BoltzTraP2, band interpolation and search for valleys (9 atoms, 20 bands, 557 irreducible k-points): 24 s on 4 vCPUs (AMD EPYC).", "Together these used 9.0 vCPU-hours."]}}